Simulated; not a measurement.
{"formula": "Cs2K3TlF6", "space_group": "C2/m", "property": "effective masses", "method": {"name": "r²SCAN without spin–orbit coupling or phonons, as the bare bands' conductivity masses, averaged over each edge's carriers at 300 K", "program": "The DFT code and BoltzTraP2 26.3.1"}, "notes": ["A carrier's mass is the harmonic mean over directions.", "The distance to the next band is the least at one k-point, among the states within 0.1 eV of the edge.", "Spin–orbit coupling on its heavy atoms can change the masses markedly.", "Values are capped at 50 mₑ. A heavier mass is only rough, and the interpolation's noise can make it far too light.", "Coordinates of k are in the reciprocal axes of the conventional cell.", "The remaining notes are on the crystal's structure and ground state.", "Without spin–orbit coupling, the gap in r²SCAN of a halide of Tl or Pb is typically about 10% too narrow.", "With spin–orbit coupling a gap in r²SCAN is usually too narrow, so it needn't be nearer the real one than the gap without."], "caution": "Some of these results are doubtful; see the notes after them.", "values": {"electron_mass_mₑ": 1.2, "electron_masses_by_direction_mₑ": {"along b": 0.4, "at 19° from the normal to the ab plane": 44, "at 19° from a": "over 50"}, "electron_density_of_states_mass_mₑ": 5.4, "effective_density_of_conduction_states_at_300_K_per_cm3": 3.2e+20, "conduction_bottom_at": "zone-boundary point k = (0.5, 0.5, 0)", "distance_to_the_next_conduction_band_eV": 0.76, "hole_mass_mₑ": 7.5, "hole_masses_by_direction_mₑ": {"along b": 2.9, "at 4° from c": 24, "at 4° from the normal to the bc plane": "over 50"}, "hole_density_of_states_mass_mₑ": 8.3, "effective_density_of_valence_states_at_300_K_per_cm3": 6e+20, "valence_top_at": "zone-boundary point k = (0.5, 0.5, −0.5)", "distance_to_the_next_valence_band_eV": 0.95}, "structure": {"cell": {"a": 17.279, "b": 3.938, "c": 7.952, "beta": 103.54}, "sites": [["Cs", "4i", 0.3335, 0, 0.1704], ["K", "2a", 0, 0, 0], ["K", "4i", 0.3357, 0, 0.6655], ["Tl", "2c", 0, 0, 0.5], ["F", "4i", 0.1576, 0, 0.1017], ["F", "4i", 0.1675, 0, 0.5602], ["F", "4i", 0.4939, 0, 0.7529]], "relaxed_in": "r²SCAN", "starting_structure": "a calculated one from the Alexandria database"}, "ground_state": {"method": "r²SCAN", "program": "dft", "energy_above_hull_meV_per_atom": 31, "magnetic_order": "none"}, "notes_on_the_results": {"notes": ["Electrons, whose edge lies at the zone-boundary point k = (0.5, 0.5, 0): 0.40 mₑ along b, 44.2 at 19° from the normal to the ab plane and 160 at 19° from a, with a harmonic mean of 1.18. Their density-of-states mass, with all bands and valleys, is 5.42 mₑ. At the edge's own wavevector, the next band lies 1.00 eV higher. Among the states within 0.1 eV of the edge, that vertical distance falls to about 0.76 eV.", "Holes, whose edge lies at the zone-boundary point k = (0.5, 0.5, −0.5): 2.86 mₑ along b, 23.9 at 4° from c and 110 at 4° from the normal to the bc plane, with a harmonic mean of 7.50. Their density-of-states mass, with all bands and valleys, is 8.30 mₑ. At the edge's own wavevector, the next band lies 1.10 eV lower. Among the states within 0.1 eV of the edge, that vertical distance falls to about 0.95 eV."], "on_the_method": {"known_error": "We have no test on bands as narrow as its holes', whose masses depend strongly on the functional, and whose real carriers often hop as small polarons."}}, "run_times": {"this_property": ["r²SCAN single point with band energies, 5 runs (12 atoms, 36 k-points): from 6 s (bands at 69 k-points) to 21 s (bands at 320 k-points) on 16 vCPUs (Intel Xeon), summing to 69 s.", "r²SCAN single point with band energies (12 atoms, 36 k-points, bands at 1 k-point): 11 s on 4 vCPUs (Intel Xeon).", "BoltzTraP2, band interpolation and Boltzmann transport (12 atoms, 2 bands, 524 irreducible k-points): 6 s on 4 vCPUs (AMD EPYC).", "Together these used 20 vCPU-minutes."]}}